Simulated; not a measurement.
{"formula": "WSi2", "space_group": "P6_222", "property": "Seebeck coefficient against doping and temperature", "of": {"carriers": "holes"}, "method": {"name": "Boltzmann equation at a constant relaxation time, on r²SCAN's bands with spin–orbit coupling", "program": "The DFT code and BoltzTraP2 26.3.1", "known_error": "In our tests on six undoped semimetals at 300 K, it had the wrong sign in four, and missed the measured coefficients by 9 to 177 μV/K. In later tests with the DFT code on ScAs and WSi₂, whose bands overlap by over 1 eV, it had the right signs, and missed their small coefficients by up to 7 μV/K. In our tests on 18 doped crystals with gaps under 1 eV in r²SCAN, it missed 76 measured coefficients by 24 μV/K in the median, and nine in ten by under 100."}, "notes": ["BoltzTraP2 interpolated the bands from 190 k-points that symmetry leaves distinct, and misses further points near the edges by about 2 meV.", "In an intermetallic compound of a transition metal, HSE06 can make the gap far too wide.", "The undoped values hang on the gap, and the coefficient above all on the assumption that electrons and holes have the same relaxation time.", "Each mass is that of one parabolic band with as many holes and the same conductivity or Seebeck coefficient. Those are of the holes alone, and count the undoped crystal's own among them.", "The values without an axis are for grains of all orientations side by side.", "While one sign of carrier conducts, the coefficient depends on how the relaxation time changes with energy, and not on its length. The second set of values has scattering in proportion to the density of states, which in doped crystals missed measurements by more, nearly always falling short, and sometimes had the wrong sign.", "Doping only moves the Fermi level in the static crystal's bands, which is crude at 10²¹ per cm³. Phonon drag and polarons are left out, and whether the crystal can be so doped or so heated isn't calculated.", "The remaining notes are on the crystal's structure and ground state.", "A real form can lie above another if it is made at high pressure or temperature. DFT can also misrank two forms, as r²SCAN puts rutile above anatase, and hcp Co above bcc.", "In an intermetallic compound, boride, carbide or silicide of a transition metal, the gap in r²SCAN can be too wide as well as too narrow."], "caution": "Some of these results are doubtful; see the notes after them.", "structure": {"cell": {"a": 4.58, "c": 6.609}, "sites": [["W", "3c", 0.5, 0, 0], ["Si", "6i", 0.1636, 0.3272, 0]], "relaxed_in": "r²SCAN", "starting_structure": "a calculated one from the Materials Project"}, "values": {"net_doping_per_cm3": [1e+18, 1e+19, 1e+20, 1e+21], "seebeck_coefficient_microvolt_per_K": {"300 K": [31, 229, 125, 45], "600 K": [-6, 38, 176, 87], "900 K": [8, 21, 122, 120]}, "seebeck_coefficient_with_scattering_by_density_of_states_microvolt_per_K": {"300 K": [-28, 165, 86, 8], "600 K": [-13, 14, 111, 22], "900 K": [23, 29, 74, 43]}, "seebeck_coefficient_by_axis_microvolt_per_K": {"a": {"300 K": [17, 224, 123, 36], "600 K": [-32, 12, 165, 69], "900 K": [-35, -22, 85, 98]}, "c": {"300 K": [53, 236, 127, 55], "600 K": [36, 78, 191, 105], "900 K": [74, 87, 170, 140]}}, "conductivity_over_relaxation_time_1e18_per_ohm_m_s": {"300 K": [0.38, 0.68, 5.6, 48], "600 K": [2.7, 2.7, 5.8, 47], "900 K": [7.1, 7.2, 8.6, 45]}, "conductivity_over_relaxation_time_by_axis_1e18_per_ohm_m_s": {"a": {"300 K": [0.35, 0.6, 4.9, 37], "600 K": [2.5, 2.5, 5.0, 35], "900 K": [6.5, 6.5, 7.4, 32]}, "c": {"300 K": [0.45, 0.82, 6.9, 70], "600 K": [3.1, 3.2, 7.4, 71], "900 K": [8.4, 8.6, 11, 70]}}, "undoped_seebeck_coefficient_microvolt_per_K": {"300 K": -17, "600 K": -11, "900 K": 6}, "undoped_seebeck_coefficient_with_scattering_by_density_of_states_microvolt_per_K": {"300 K": -65, "600 K": -16, "900 K": 22}, "undoped_seebeck_coefficient_by_axis_microvolt_per_K": {"a": {"300 K": -32, "600 K": -36, "900 K": -37}, "c": {"300 K": 5, "600 K": 31, "900 K": 73}}, "undoped_conductivity_over_relaxation_time_1e18_per_ohm_m_s": {"300 K": 0.39, "600 K": 2.7, "900 K": 7.1}, "undoped_conductivity_over_relaxation_time_by_axis_1e18_per_ohm_m_s": {"a": {"300 K": 0.36, "600 K": 2.5, "900 K": 6.5}, "c": {"300 K": 0.45, "600 K": 3.1, "900 K": 8.4}}, "undoped_carriers_of_each_sign_per_cm3": {"300 K": 3e+18, "600 K": 2.4e+19, "900 K": 7.5e+19}, "fermi_level_below_the_valence_band_top_eV": {"300 K": [-0.05, -0.02, 0.07, 0.3], "600 K": [-0.05, -0.04, 0.04, 0.28], "900 K": [-0.04, -0.04, 0.01, 0.26]}, "conductivity_mass_in_electron_masses": {"300 K": [0.49, 0.49, 0.5, 0.59], "600 K": [0.52, 0.52, 0.53, 0.6], "900 K": [0.56, 0.56, 0.56, 0.63]}, "seebeck_mass_in_electron_masses": {"300 K": [1.0, 1.0, 1.0, 1.5], "600 K": [1.1, 1.1, 1.1, 1.5], "900 K": [1.2, 1.2, 1.3, 1.5]}, "highest_power_factor_over_relaxation_time_1e10_W_per_m_K2_s": {"300 K": 9.7, "600 K": 35, "900 K": 64}, "doping_at_that_power_factor_per_cm3": {"300 K": 1e+21, "600 K": 1e+21, "900 K": 1e+21}, "seebeck_coefficient_at_that_power_factor_microvolt_per_K": {"300 K": 45, "600 K": 87, "900 K": 120}, "with_a_coefficient_of_at_least_100_microvolt_per_K": {"highest_power_factor_over_relaxation_time_1e10_W_per_m_K2_s": {"300 K": 8.7, "600 K": 33}, "doping_at_that_power_factor_per_cm3": {"300 K": 1e+20, "600 K": 7e+20}, "seebeck_coefficient_at_that_power_factor_microvolt_per_K": {"300 K": 127, "600 K": 101}}, "gap_of_these_bands_eV": 0.1}, "ground_state": {"method": "r²SCAN", "program": "dft", "energy_above_hull_meV_per_atom": 72, "magnetic_order": "none"}, "notes_on_the_results": {"notes": ["The undoped crystal's own electrons and holes change the coefficient by 10 μV/K or more up to 10¹⁹ per cm³ at 300 K, up to 10²⁰ at 600 K and up to 10²⁰ at 900 K, and the second set's often at heavier doping and lower temperature too. Those values, of which some even have their sign reversed, hang on the gap, and on giving electrons and holes the same relaxation time. HSE06 gives these bands a gap of 0.41 eV.", "The bands have a gap of 0.10 eV, against a gap of 0.12 eV without spin–orbit coupling. A narrow gap or an overlap can change much with the method, and these results with it.", "Within 0.3 eV of their top, the valence bands have maxima at L (3 valleys) and at a point near k = (0, 0, 0.35) (2 valleys, with one spin, 0.22 eV lower). Here k is in the reciprocal axes of the conventional cell. Valleys with a barrier of under 15 meV between them count as one. Where the coupling parts the spins, a valley that is named for a point may lie beside it.", "The highest power factor is sought among the dopings of 10¹⁷ to 10²¹ per cm³ that give the coefficient the carriers' own sign, and leave the Fermi level within 0.5 eV of the gap. At 300, 600 and 900 K it is still rising at one of those limits. At 300 and 600 K its coefficient is under 100 μV/K in size, so the carriers' own conduction of heat would leave a poor thermoelectric.", "The remaining notes are on the crystal's structure and ground state.", "The crystal lies 72 meV per atom above another structure of this formula, a measured one (COD 1532195) in space group I4/mmm."]}, "run_times": {"this_property": ["r²SCAN+SOC single point with band energies, 3 runs (9 atoms, 245 k-points): from 11 s (bands at 40 k-points) to 23 s (bands at 149 k-points) on 16 vCPUs (AMD EPYC), summing to 45 s.", "BoltzTraP2, band interpolation and Boltzmann transport (9 atoms, 12 bands, 190 irreducible k-points): 8 s on 4 vCPUs (AMD EPYC).", "BoltzTraP2, band interpolation and search for valleys (9 atoms, 12 bands, 190 irreducible k-points): 4 s on 4 vCPUs (AMD EPYC).", "Together these used 13 vCPU-minutes."]}}